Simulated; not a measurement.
{"material": "amorphous SiO₂/largely crystalline HfO₂ with an oxide layer of 75% Yb and 25% Sr", "family": "dipole layers between amorphous silica and largely crystalline hafnia", "design": {"dopant": "Yb", "codopant": "Sr", "share": 25}, "added_cations_1e14_per_cm2": {"Sr": 1.81, "Yb": 5.44}, "method": "Learned potentials made this structure. NEP89 quenched the two films, and PET-MAD relaxed them, and then, with every mass set to 25 u, melted the middle of the stack at 5000 K, held it at 3200 K for 4.5 ps, cooled it to 1400 K in 9 ps and then to 100 K, and relaxed it. r²SCAN in VASP at 420 eV (PAW, Γ point, dipole correction) then relaxed it for up to 12 steps, towards 0.12 eV/Å. Atoms tagged 0 stayed where the potentials put them, and those tagged 2 moved as one body. A threshold shift is the vacuum step of a blank, which is the same stack with a layer of HfO₂, less this stack's. The learned potential is poor for open 4f shells, so it melted Lu in place of Yb, and only the DFT relaxation tells the two apart. There Yb is trivalent, with its 4f electrons held in the core, so their levels are left out of the gap. Our DFT code has no PAW file of Eu, Gd or Yb with 4f in the core, so VASP calculated these cells. The undoped ones are our DFT code's.", "check_against_measurements": "This method missed its check: for six elements, differences between mean shifts were 0.32 V off, where 0.25 was allowed and predicting no change gives 0.44. That supports a large change's direction, and not its size. The other quantities are unchecked. Measured with Sr alone, in other stacks: the most negative of five caps of unknown dose (Kirsch et al., Applied Physics Letters, 2008), whose shifts were 0.25 to 0.6 V in size (Sivasubramani et al., VLSI Symposium 2007). No measured shift was compared for Yb.", "limits": "There is no silicon channel, gate metal or fixed charge, and the layer was put at the interface by hand. The potentials have no explicit long-range electrostatics. PET-MAD's energies favour large dipoles more than r²SCAN's do, so it probably exaggerates differences between layers. The slab's free faces can set its gap. The melt's height is fixed by an assumed volume for each oxide, which the added thickness mostly repeats.", "note": "This is one small glass. Its step scatters from glass to glass by 0.6 to 1.2 V, depending on the layer, so only the mean of many is a prediction. A state's shares are of its weight inside VASP's PAW spheres, and another division would give other shares.", "zero_of_the_shifts": "The blank only adds HfO₂ to HfO₂, which should shift nothing, yet its vacuum step lies 0.26 ± 0.05 V from that of the stack with no layer, for an unknown cause. So the zero of these shifts is unsure by about that much, and those from the blank were mostly more negative than the measured ones.", "threshold_shift_of_all_cells_V": {"mean": -0.468, "standard_error": 0.078, "cells": 127, "mean_from_the_stack_with_no_layer": -0.205}, "r2SCAN": {"vacuum_step_hafnia_less_silica_eV": -0.408, "slab_gap_eV": 4.145, "highest_filled_state_shares": {"Si": 0.0, "O": 0.93, "Hf": 0.07, "Sr": 0.0, "Yb": 0.0}, "lowest_empty_state_shares": {"Si": 0.09, "O": 0.34, "Hf": 0.28, "Sr": 0.01, "Yb": 0.28}, "threshold_shift_V": -1.193, "largest_force_left_eV_per_angstrom": 0.228, "dopants": {"Sr": {"effective_coordination_number": 5.37, "oxygen_bond_angstrom": 2.518, "share_of_its_oxygens_on_Si": 0.18, "share_of_its_oxygens_on_Hf": 0.82}, "Yb": {"effective_coordination_number": 5.26, "oxygen_bond_angstrom": 2.201, "share_of_its_oxygens_on_Si": 0.46, "share_of_its_oxygens_on_Hf": 0.54}}, "Si_O_Si_bridges": 43, "oxygens_on_one_Si": 10, "O_O_bonds": 0}, "structure_from_the_learned_potentials": {"cell_angstrom": [10.5, 10.5, 29.0], "elements": "Si Si Si Si O Si O O O O O O O O Si O Si O O O O Si Si O Si O Si Si O Si O Si O O Si O O Si Si O Si O O O Si O Si O O O O O O O O Si O O O Si O O O O O O Si O O O Si O O O O Hf Hf Hf O O Hf O Hf O Hf O O Hf O O Hf Hf O O Hf Hf O O Hf Hf O O O O Hf O O Hf O Hf O O Hf O O O O O O O Hf O O O O Hf Hf O O O O O Hf Hf O O O O O O O O Hf Hf O O Sr O O O Yb Yb O O Sr O Yb O O Yb O Yb Yb", "tags": "1011010101001010100110011001000000101001000111001101111100101101010111101222222221111221111221211111112211122121212122121112112122111222121222221111111111111111111", "positions_angstrom": [[3.622, 2.054, 13.467], [0.029, 0.477, 6.19], [5.447, 1.217, 11.011], [2.018, 2.059, 9.976], [0.359, 4.674, 5.551], [9.726, 2.895, 11.018], [9.82, 3.483, 7.573], [6.89, 0.779, 11.624], [0.684, 6.24, 7.761], [3.984, 1.15, 14.783], [0.181, 1.954, 5.539], [3.672, 9.9, 7.842], [9.182, 7.682, 9.963], [10.15, 7.222, 5.562], [4.606, 3.692, 9.517], [7.643, 7.976, 5.64], [10.126, 6.541, 9.072], [6.54, 6.491, 7.438], [8.519, 3.264, 5.27], [5.103, 0.062, 9.916], [1.222, 8.562, 11.777], [5.299, 6.483, 8.45], [2.772, 0.63, 7.241], [4.245, 3.536, 13.417], [8.332, 0.183, 11.241], [7.267, 3.893, 7.492], [9.726, 9.904, 8.711], [0.83, 6.956, 11.747], [4.418, 3.445, 7.941], [9.18, 8.419, 6.066], [9.658, 9.838, 5.391], [4.358, 3.107, 6.371], [4.987, 6.878, 5.359], [2.139, 1.494, 8.469], [8.168, 3.343, 15.124], [1.559, 10.446, 6.399], [1.978, 2.159, 13.543], [0.732, 6.16, 6.131], [6.57, 6.749, 5.85], [5.242, 7.999, 9.069], [3.713, 6.039, 6.022], [9.44, 8.628, 7.686], [3.912, 6.239, 7.626], [5.631, 2.652, 10.244], [4.323, 9.329, 9.219], [9.766, 6.89, 12.287], [8.556, 4.02, 8.447], [9.779, 0.637, 7.635], [4.363, 1.246, 12.2], [7.827, 4.702, 14.283], [2.232, 6.563, 5.629], [9.446, 1.338, 11.648], [5.211, 5.245, 9.581], [8.633, 9.297, 12.014], [8.579, 3.273, 9.913], [8.575, 7.716, 11.502], [7.074, 5.351, 5.199], [8.817, 5.601, 8.77], [9.903, 3.695, 12.394], [9.993, 3.36, 5.962], [0.612, 2.798, 10.198], [1.984, 0.692, 10.93], [3.708, 4.437, 5.674], [0.614, 9.598, 9.443], [3.584, 1.677, 6.282], [0.776, 6.332, 10.236], [7.146, 3.866, 5.868], [3.167, 3.211, 10.198], [3.089, 8.897, 10.158], [8.51, 10.374, 9.667], [1.726, 9.602, 10.624], [5.812, 2.971, 5.637], [7.873, 2.695, 19.538], [0.787, 6.693, 23.748], [7.79, 6.693, 23.741], [4.29, 0.074, 22.27], [6.039, 2.739, 23.371], [7.79, 0.076, 22.272], [6.04, 4.209, 21.978], [9.542, 6.738, 21.785], [9.539, 2.738, 23.377], [8.167, 7.759, 19.136], [7.646, 9.522, 18.333], [5.352, 3.235, 18.745], [4.554, 7.252, 15.88], [6.041, 6.737, 21.785], [9.54, 4.21, 21.987], [4.271, 4.812, 17.848], [0.282, 10.488, 14.62], [4.379, 0.558, 20.063], [0.998, 9.596, 18.666], [7.79, 5.324, 22.268], [7.786, 3.886, 23.798], [0.78, 0.479, 20.166], [0.79, 5.326, 22.273], [9.802, 9.007, 15.586], [3.996, 9.191, 16.132], [6.199, 5.711, 17.994], [0.597, 4.443, 17.244], [9.554, 1.491, 19.61], [3.601, 6.75, 17.753], [2.45, 4.081, 18.016], [2.536, 1.49, 21.788], [2.538, 9.462, 21.987], [7.474, 4.172, 18.263], [7.307, 3.215, 16.496], [0.434, 8.007, 19.748], [0.788, 0.076, 22.274], [6.041, 1.486, 21.788], [6.211, 6.804, 19.672], [2.536, 6.74, 21.79], [4.366, 5.078, 15.918], [4.29, 5.325, 22.269], [7.702, 0.216, 20.1], [4.291, 6.691, 23.743], [6.388, 7.332, 15.384], [9.539, 9.461, 21.982], [4.29, 3.884, 23.796], [0.834, 6.286, 18.006], [6.04, 9.458, 21.981], [6.073, 1.575, 19.66], [6.147, 0.486, 17.928], [7.766, 5.44, 20.122], [0.789, 1.444, 23.748], [8.115, 1.926, 14.339], [9.718, 6.418, 19.502], [2.539, 2.738, 23.374], [0.9, 8.976, 16.729], [7.788, 9.135, 23.798], [0.786, 9.136, 23.799], [2.752, 8.704, 19.297], [9.669, 7.238, 14.935], [2.308, 6.756, 19.456], [2.538, 7.989, 23.375], [4.29, 9.133, 23.797], [0.79, 3.886, 23.801], [0.84, 5.377, 20.254], [7.79, 1.444, 23.747], [4.278, 5.774, 20.009], [4.289, 1.442, 23.742], [2.54, 4.211, 21.984], [9.539, 1.489, 21.791], [6.04, 7.987, 23.371], [9.538, 7.988, 23.371], [9.806, 3.487, 15.413], [2.396, 0.464, 17.719], [2.431, 2.249, 19.544], [0.094, 2.75, 18.515], [5.817, 8.516, 18.79], [1.523, 5.995, 12.813], [2.998, 5.029, 14.13], [10.341, 1.902, 13.775], [9.556, 10.422, 18.321], [1.299, 4.96, 15.419], [6.305, 0.626, 15.404], [8.026, 9.52, 16.354], [6.385, 6.188, 13.678], [4.23, 6.746, 13.967], [7.199, 7.078, 11.966], [10.118, 5.41, 14.056], [9.189, 5.077, 17.906], [4.208, 9.799, 18.274], [2.34, 10.489, 15.656]]}, "structure_after_r2SCAN": {"cell_angstrom": [10.5, 10.5, 29.0], "elements": "Si Si Si Si O Si O O O O O O O O Si O Si O O O O Si Si O Si O Si Si O Si O Si O O Si O O Si Si O Si O O O Si O Si O O O O O O O O Si O O O Si O O O O O O Si O O O Si O O O O Hf Hf Hf O O Hf O Hf O Hf O O Hf O O Hf Hf O O Hf Hf O O Hf Hf O O O O Hf O O Hf O Hf O O Hf O O O O O O O Hf O O O O Hf Hf O O O O O Hf Hf O O O O O O O O Hf Hf O O Sr O O O Yb Yb O O Sr O Yb O O Yb O Yb Yb", "tags": "1011010101001010100110011001000000101001000111001101111100101101010111101222222221111221111221211111112211122121212122121112112122111222121222221111111111111111111", "positions_angstrom": [[4.039, 2.393, 13.346], [0.029, 0.477, 6.19], [5.566, 1.256, 10.92], [2.045, 2.099, 9.962], [0.359, 4.674, 5.551], [9.775, 2.903, 10.964], [9.82, 3.483, 7.573], [6.973, 0.829, 11.614], [0.684, 6.24, 7.761], [4.433, 1.512, 14.656], [0.181, 1.954, 5.539], [3.672, 9.9, 7.842], [9.19, 7.702, 9.94], [10.15, 7.222, 5.562], [4.647, 3.705, 9.502], [7.643, 7.976, 5.64], [10.124, 6.557, 9.061], [6.54, 6.491, 7.438], [8.519, 3.264, 5.27], [5.192, 0.075, 9.87], [1.213, 8.631, 11.758], [5.299, 6.483, 8.45], [2.772, 0.63, 7.241], [4.759, 3.844, 13.153], [8.404, 0.191, 11.239], [7.267, 3.893, 7.492], [9.726, 9.904, 8.711], [0.864, 7.02, 11.696], [4.418, 3.445, 7.941], [9.18, 8.419, 6.066], [9.658, 9.838, 5.391], [4.358, 3.107, 6.371], [4.987, 6.878, 5.359], [2.139, 1.494, 8.469], [8.519, 3.408, 15.028], [1.559, 10.446, 6.399], [2.411, 2.68, 13.513], [0.732, 6.16, 6.131], [6.57, 6.749, 5.85], [5.23, 8.001, 9.062], [3.713, 6.039, 6.022], [9.44, 8.628, 7.686], [3.912, 6.239, 7.626], [5.734, 2.67, 10.128], [4.353, 9.354, 9.218], [9.808, 6.901, 12.251], [8.556, 4.02, 8.447], [9.779, 0.637, 7.635], [4.467, 1.404, 12.083], [8.127, 4.775, 14.21], [2.232, 6.563, 5.629], [9.543, 1.336, 11.588], [5.228, 5.256, 9.576], [8.603, 9.272, 11.995], [8.585, 3.268, 9.903], [8.576, 7.68, 11.483], [7.074, 5.351, 5.199], [8.817, 5.601, 8.77], [10.054, 3.738, 12.294], [9.993, 3.36, 5.962], [0.635, 2.838, 10.096], [1.983, 0.769, 10.971], [3.708, 4.437, 5.674], [0.636, 9.663, 9.432], [3.584, 1.677, 6.282], [0.813, 6.409, 10.184], [7.146, 3.866, 5.868], [3.221, 3.22, 10.197], [3.121, 9.0, 10.191], [8.512, 10.372, 9.66], [1.735, 9.678, 10.628], [5.812, 2.971, 5.637], [8.381, 2.903, 19.331], [1.299, 6.949, 23.484], [8.302, 6.948, 23.477], [4.802, 0.33, 22.007], [6.551, 2.994, 23.107], [8.301, 0.332, 22.008], [6.551, 4.465, 21.714], [10.053, 6.993, 21.522], [10.05, 2.994, 23.114], [8.667, 7.984, 18.892], [8.142, 9.742, 18.115], [5.804, 3.448, 18.557], [4.776, 7.463, 15.546], [6.552, 6.992, 21.522], [10.052, 4.465, 21.723], [4.817, 5.023, 17.55], [0.79, 10.723, 14.426], [4.903, 0.77, 19.822], [1.529, 9.814, 18.461], [8.302, 5.579, 22.004], [8.297, 4.142, 23.534], [1.284, 0.712, 19.916], [1.302, 5.581, 22.01], [10.32, 9.263, 15.444], [4.5, 9.476, 15.868], [6.7, 5.899, 17.776], [1.096, 4.697, 17.168], [10.054, 1.689, 19.365], [4.106, 6.942, 17.457], [2.967, 4.423, 17.892], [3.048, 1.745, 21.525], [3.05, 9.718, 21.723], [8.01, 4.419, 18.116], [7.754, 3.365, 16.442], [0.948, 8.267, 19.548], [1.299, 0.332, 22.01], [6.553, 1.742, 21.524], [6.709, 7.028, 19.426], [3.047, 6.996, 21.526], [4.794, 5.215, 15.598], [4.801, 5.58, 22.006], [8.226, 0.44, 19.847], [4.803, 6.946, 23.48], [6.579, 7.369, 14.989], [10.05, 9.716, 21.718], [4.802, 4.139, 23.533], [1.332, 6.584, 17.8], [6.552, 9.714, 21.718], [6.584, 1.803, 19.402], [6.653, 0.688, 17.685], [8.27, 5.683, 19.891], [1.3, 1.699, 23.485], [8.474, 1.989, 14.245], [10.228, 6.71, 19.294], [3.051, 2.994, 23.11], [1.46, 9.236, 16.518], [8.3, 9.39, 23.535], [1.298, 9.392, 23.535], [3.271, 8.886, 19.013], [10.239, 7.506, 14.814], [2.838, 6.95, 19.21], [3.05, 8.244, 23.111], [4.802, 9.389, 23.534], [1.301, 4.142, 23.537], [1.333, 5.608, 19.999], [8.301, 1.699, 23.484], [4.798, 6.04, 19.755], [4.8, 1.697, 23.479], [3.051, 4.466, 21.721], [10.05, 1.745, 21.528], [6.551, 8.242, 23.107], [10.05, 8.243, 23.108], [10.166, 3.585, 15.234], [2.919, 0.701, 17.524], [2.978, 2.487, 19.3], [0.596, 2.968, 18.302], [6.331, 8.734, 18.56], [1.613, 6.046, 12.705], [3.157, 5.113, 13.925], [10.716, 2.12, 13.675], [10.074, 10.631, 18.051], [1.596, 5.155, 15.313], [6.682, 0.52, 15.098], [8.491, 9.644, 16.145], [6.382, 5.893, 13.536], [4.257, 6.896, 13.735], [7.24, 6.932, 11.878], [10.304, 5.581, 14.051], [9.699, 5.33, 17.71], [4.735, 10.012, 18.056], [2.82, 10.765, 15.489]]}, "run_times": ["melt and quench of 2 cells with the learned potential PET-MAD, 64 runs (163 atoms): 2,283 to 5,986 s each on 4 vCPUs (AMD EPYC, Intel Xeon).", "r²SCAN relaxation in VASP, 127 runs (163 atoms): 1,312 to 5,011 s each on 16 vCPUs (AMD EPYC, Intel Xeon).", "HSE06 single point in VASP, 4 runs (163 atoms): 970 to 1,998 s each on 16 vCPUs (AMD EPYC)."]}